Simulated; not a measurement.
{"formula": "V4Cr3Ir", "space_group": "P4/mmm", "property": "relaxed structure and formation energy", "method": {"name": "r²SCAN", "program": "dft", "known_error": "On magnetic metals in our tests, it missed measured formation enthalpies by 0.08 eV per atom and volumes by 2% on average. Its competing phases and elements may have used any of our builds. Put on one zero, their energies agreed within 0.13 meV per atom in nine of ten, but about one magnetic run in fifty ended in another state."}, "notes": ["A learned potential took the relaxation's first steps, and DFT finished it. No distortion of lower symmetry was looked for, except any that an order of spins or orbitals brings, so the crystal may be unstable against one.", "The values with spin–orbit coupling rest on a further run, with no atom moved and the spins started along c. All the others leave it out.", "The hull is built from a list of measured and predicted phases of these elements, in the same method. Most of those were relaxed by a learned potential and then loosely by DFT, which in a few left the potential's cell as it was.", "In our tests the cohesive energies of 22 transition metals missed by 0.4 eV per atom on average, and a compound carries its elements' errors in proportion.", "The states at the Fermi level are averaged over about 0.1 eV.", "A label such as Cr1 counts that element's sites, in the structure's order.", "The formation energy is relative to bcc V, antiferromagnetic bcc Cr and fcc Ir.", "Our list of phases has no other structure of this formula, so none was compared.", "r²SCAN puts the magnetic metals Cr, Fe and Co too low in energy beside many of their compounds, so one that has been made can seem unstable, most of all where that element is among its competing phases. In our tests, the formation energies of CoSb, Co₂P, Zr₂Co, HfCo₂, FeGe, FeSi and Cr₃Si lay about 0.1 to 0.2 eV per atom above measured ones, but those of Pt's alloys with Cr or Fe (CrPt₃, FePt, FePt₃ and Fe₃Pt) lay about as far below.", "r²SCAN can give a metal moments that are too large, or that the real one lacks, and can choose the wrong order."], "structure": {"cell": {"a": 4.181, "c": 5.925}, "sites": [["V", "4i", 0, 0.5, 0.2438], ["Cr", "1a", 0, 0, 0], ["Cr", "1b", 0, 0, 0.5], ["Cr", "1c", 0.5, 0.5, 0], ["Ir", "1d", 0.5, 0.5, 0.5]], "relaxed_in": "r²SCAN", "before_relaxation": {"source": "a calculated one from the Alexandria database", "space_group": "P4/mmm", "cell": {"a": 4.164, "c": 5.899}, "sites": [["V", "4i", 0, 0.5, 0.2416], ["Cr", "1a", 0, 0, 0], ["Cr", "1b", 0, 0, 0.5], ["Cr", "1c", 0.5, 0.5, 0], ["Ir", "1d", 0.5, 0.5, 0.5]]}}, "values": {"formation_energy_eV_per_atom": -0.246, "energy_above_hull_meV_per_atom": 42, "cohesive_energy_eV_per_atom": 4.78, "band_gap_eV": 0.0, "states_at_fermi_level_per_eV_per_atom": 0.33, "unenhanced_sommerfeld_coefficient_mJ_per_K2_per_mol_of_atoms": 0.77, "density_g_per_cm3": 8.85, "volume_Å3_per_atom": 12.95, "magnetic_order": "ferrimagnetic", "kind_of_order_is_decided_in_this_method": true, "net_moment_μB_per_formula_unit": 0.68, "formation_energy_with_spin_orbit_eV_per_atom": -0.249, "band_gap_with_spin_orbit_eV": 0.0, "states_at_fermi_level_with_spin_orbit_per_eV_per_atom": 0.34, "dimensions_of_bonding": 3, "is_polar": false, "nearest_neighbours_Å": {"V–Cr": 2.54, "V–Ir": 2.58}, "neighbours": {"V": "6 Cr (4 at 2.54 and 2 at 2.58 Å), 2 Ir at 2.58 Å and 6 V (1 at 2.89, 4 at 2.96 and 1 at 3.04 Å)", "Cr1": "8 V at 2.54 Å and 6 Cr at 2.96 Å", "Cr2": "8 V at 2.58 Å, 4 Ir at 2.96 Å and 2 Cr at 2.96 Å", "Cr3": "8 V at 2.54 Å, 4 Cr at 2.96 Å and 2 Ir at 2.96 Å", "Ir": "8 V at 2.58 Å and 6 Cr at 2.96 Å"}, "lowest_mixture_of_other_formulas": [{"formula": "V3Ir", "space_group": "Pm-3n", "share_of_atoms": 0.375, "formation_energy_eV_per_atom": -0.563, "structure_is_from": "the Materials Project"}, {"formula": "Cr", "share_of_atoms": 0.375}, {"formula": "V7Ir", "space_group": "I4/mmm", "share_of_atoms": 0.25, "formation_energy_eV_per_atom": -0.31, "structure_is_from": "Alexandria"}], "energy_above_that_mixture_meV_per_atom": 42}, "run_times": {"relaxation_and_ground_state": ["The learned potential PET-OMat, first guess at the structure, which DFT may not use (8 atoms): 9 s on 4 vCPUs (AMD EPYC).", "r²SCAN single point, 2 runs (8 atoms, spin-polarised): 14 s (96 k-points) and 43 s (392 k-points, light settings) on 4 vCPUs (AMD EPYC).", "r²SCAN single point, 4 runs (16 atoms, spin-polarised, light settings): from 2.5 min (245 k-points) to 5.7 min (250 k-points) on 16 vCPUs (AMD EPYC), summing to 15 min.", "r²SCAN relaxation, 2 runs (8 atoms, spin-polarised): 11 s (392 k-points, 7 steps) and 14 s (864 k-points, 4 steps) on 16 vCPUs (AMD EPYC).", "r²SCAN single point, 36 runs (8 atoms): from 8 s (490 k-points, light settings) to 41 s (490 k-points, spin-polarised, light settings) on 4 vCPUs (AMD EPYC), summing to 12 min.", "r²SCAN single point, 2 runs (16 atoms, 250 k-points, spin-polarised, light settings): 24 to 31 s each on 16 vCPUs (AMD EPYC).", "r²SCAN single point with band energies (8 atoms, 864 k-points, bands at 207 k-points, spin-polarised): 17 s on 16 vCPUs (AMD EPYC).", "r²SCAN single point with density of states (8 atoms, 245 k-points, 1,960-point k-mesh for the density of states, spin-polarised): 9 s on 16 vCPUs (AMD EPYC).", "r²SCAN+SOC single point with density of states (8 atoms, 245 k-points, 1,960-point k-mesh for the density of states): 24 s on 16 vCPUs (AMD EPYC).", "Together these used 5.4 vCPU-hours."]}}